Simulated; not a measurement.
{"formula": "Ru2RhPt", "space_group": "Pmma", "property": "plasma frequency and Fermi velocity", "method": {"name": "r²SCAN", "program": "The DFT code and BoltzTraP2 26.3.1", "known_error": "In our tests on 28 metals, its plasma frequencies missed the measured ones by 13% in the median and were mostly too high, most of all in the magnets Fe and FeSn, at 1.7 and 2.6 times the measured."}, "notes": ["BoltzTraP2 interpolated the bands from 15313 irreducible k-points. The sums over the Fermi surface are at 300 K, without spin–orbit coupling. The plasma frequency is Drude's, unscreened. All electrons are taken to have one mean free path λ, which isn't calculated. Correlations that make electrons heavier are left out."], "structure": {"cell": {"a": 3.811, "b": 3.815, "c": 7.696}, "sites": [["Ru", "2e", 0.25, 0, 0.1177], ["Ru", "2f", 0.25, 0.5, 0.8826], ["Rh", "2e", 0.25, 0, 0.6318], ["Pt", "2f", 0.25, 0.5, 0.3688]], "relaxed_in": "r²SCAN", "starting_structure": "a calculated one from the Alexandria database"}, "values": {"plasma_frequency_eV": 7.76, "rms_fermi_velocity_1e5_m_per_s": 5.5, "resistivity_times_mean_free_path_1e-16_ohm_m2": 4.83, "lowest_plasma_frequency_eV": 6.6, "highest_plasma_frequency_eV": 8.39, "resistivity_times_mean_free_path_along_best_axis_1e-16_ohm_m2": 4.1, "resistivity_times_mean_free_path_along_worst_axis_1e-16_ohm_m2": 6.83}, "ground_state": {"method": "r²SCAN", "program": "dft", "energy_above_hull_meV_per_atom": 16, "magnetic_order": "none"}, "notes_on_the_results": {"notes": ["The plasma frequency is 8.39 eV along a, 8.18 along b and 6.60 along c, with a root mean square of 7.76. On their own k-mesh, these sums have 1.06 states per eV and atom at the Fermi level.", "The resistivity times λ is 4.10 × 10⁻¹⁶ Ω m² along a, 4.34 along b and 6.83 along c, with a harmonic mean of 4.83."]}, "run_times": {"this_property": ["r²SCAN single point with band energies (8 atoms, 384 k-points, bands at 125 k-points): 15 s on 4 vCPUs (AMD EPYC).", "r²SCAN single point with band energies, 30 runs (8 atoms, 384 k-points): from 8 s (bands at 320 k-points) to 23 s (bands at 1,024 k-points) on 16 vCPUs, summing to 7.4 min.", "BoltzTraP2, band interpolation and Boltzmann transport, 4 runs (8 atoms): from 6 s (12 bands, 125 irreducible k-points) to 25 s (13 bands, 2,047 irreducible k-points) on 4 vCPUs (Intel Xeon), summing to 52 s.", "BoltzTraP2, band interpolation and Boltzmann transport, 2 runs (8 atoms, 13 bands): 1.9 min (5,517 irreducible k-points) and 16 min (15,313 irreducible k-points) on 32 vCPUs.", "Together these used 11 vCPU-hours."]}}